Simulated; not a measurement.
{"material": "amorphous SiO₂/largely crystalline HfO₂ with an oxide layer of 75% Ga and 25% Eu", "family": "dipole layers between amorphous silica and largely crystalline hafnia", "design": {"dopant": "Eu", "codopant": "Ga", "share": 75}, "added_cations_1e14_per_cm2": {"Eu": 1.81, "Ga": 5.44}, "method": "Learned potentials made this structure. NEP89 quenched the two films, and PET-MAD relaxed them, and then, with every mass set to 25 u, melted the middle of the stack at 5000 K, held it at 3200 K for 4.5 ps, cooled it to 1400 K in 9 ps and then to 100 K, and relaxed it. r²SCAN in VASP at 420 eV (PAW, Γ point, dipole correction) then relaxed it for up to 12 steps, towards 0.12 eV/Å. Atoms tagged 0 stayed where the potentials put them, and those tagged 2 moved as one body. A threshold shift is the vacuum step of a blank, which is the same stack with a layer of HfO₂, less this stack's. The learned potential is poor for open 4f shells, so it melted Y in place of Eu, and only the DFT relaxation tells the two apart. There Eu is trivalent, with its 4f electrons held in the core, so their levels are left out of the gap. Our DFT code has no PAW file of Eu, Gd or Yb with 4f in the core, so VASP calculated these cells. The undoped ones are our DFT code's.", "check_against_measurements": "This method missed its check: for six elements, differences between mean shifts were 0.32 V off, where 0.25 was allowed and predicting no change gives 0.44. That supports a large change's direction, and not its size. The other quantities are unchecked. No measured shift was compared for Eu. No measured shift was compared for Ga.", "limits": "There is no silicon channel, gate metal or fixed charge, and the layer was put at the interface by hand. The potentials have no explicit long-range electrostatics. PET-MAD's energies favour large dipoles more than r²SCAN's do, so it probably exaggerates differences between layers. The slab's free faces can set its gap. The melt's height is fixed by an assumed volume for each oxide, which the added thickness mostly repeats.", "note": "This is one small glass. Its step scatters from glass to glass by 0.6 to 1.2 V, depending on the layer, so only the mean of many is a prediction. A state's shares are of its weight inside VASP's PAW spheres, and another division would give other shares.", "zero_of_the_shifts": "The blank only adds HfO₂ to HfO₂, which should shift nothing, yet its vacuum step lies 0.26 ± 0.05 V from that of the stack with no layer, for an unknown cause. So the zero of these shifts is unsure by about that much, and those from the blank were mostly more negative than the measured ones. This layer's mean shift is negative from the blank and positive from the stack with no layer, so the calculation doesn't show which way it moves a threshold.", "threshold_shift_of_all_cells_V": {"mean": -0.096, "standard_error": 0.076, "cells": 128, "mean_from_the_stack_with_no_layer": 0.169}, "r2SCAN": {"vacuum_step_hafnia_less_silica_eV": -2.886, "slab_gap_eV": 3.626, "highest_filled_state_shares": {"O": 0.99, "Si": 0.0, "Hf": 0.0, "Ga": 0.01, "Eu": 0.0}, "lowest_empty_state_shares": {"O": 0.15, "Si": 0.0, "Hf": 0.84, "Ga": 0.01, "Eu": 0.01}, "threshold_shift_V": 1.917, "largest_force_left_eV_per_angstrom": 0.159, "dopants": {"Eu": {"effective_coordination_number": 5.67, "oxygen_bond_angstrom": 2.334, "share_of_its_oxygens_on_Si": 0.25, "share_of_its_oxygens_on_Hf": 0.83}, "Ga": {"effective_coordination_number": 3.98, "oxygen_bond_angstrom": 1.861, "share_of_its_oxygens_on_Si": 0.57, "share_of_its_oxygens_on_Hf": 0.48}}, "Si_O_Si_bridges": 39, "oxygens_on_one_Si": 18, "O_O_bonds": 0}, "structure_from_the_learned_potentials": {"cell_angstrom": [10.5, 10.5, 29.0], "elements": "O O O Si O O Si O O Si Si Si O O Si Si O Si O Si O Si Si Si O O Si O Si O O O Si Si O O Si O O Si O O Si O O O O O O O O O O Si O Si Si O O Si O O O O O O O O Si O O O O Hf Hf O O O O O O O O Hf Hf O O Hf O O O Hf O O O O Hf Hf O O O O Hf O Hf O O O Hf O Hf Hf O O O O O Hf Hf Hf O O O Hf Hf O O Hf O Hf O O O Hf O Hf O O O O Hf O Hf O O O O Ga Ga O O O O Ga Eu O Ga O O O Ga O Ga Eu", "tags": "01101111001111000100001000001101110101111011110100001100111001111000101021211221222121121211111111222211122221221211122112212211122222112112221111111111111111111111", "positions_angstrom": [[9.99, 1.163, 5.452], [6.445, 2.654, 12.642], [1.899, 3.439, 12.568], [6.334, 0.602, 7.242], [10.22, 8.499, 9.436], [7.426, 8.77, 15.344], [1.738, 2.55, 13.896], [2.107, 9.717, 9.754], [8.33, 4.993, 7.945], [7.31, 4.896, 9.209], [1.24, 2.762, 8.823], [5.784, 9.539, 9.35], [0.344, 9.777, 11.703], [2.341, 5.089, 10.739], [10.016, 8.405, 7.833], [2.273, 7.023, 7.062], [2.165, 5.665, 6.164], [9.198, 5.824, 12.711], [5.89, 4.426, 8.528], [10.462, 2.546, 6.242], [2.137, 4.033, 8.234], [7.879, 7.685, 6.019], [4.838, 6.433, 12.277], [8.198, 4.75, 6.328], [9.816, 9.944, 7.332], [5.176, 10.099, 6.69], [4.969, 8.501, 6.912], [7.59, 0.715, 6.224], [6.827, 4.024, 11.928], [7.219, 6.339, 9.889], [8.616, 7.689, 7.457], [5.516, 5.002, 11.979], [1.167, 4.218, 11.385], [0.913, 8.898, 10.463], [2.608, 6.528, 8.587], [7.468, 3.819, 10.436], [9.007, 10.452, 6.007], [5.01, 3.307, 16.611], [6.174, 5.73, 16.266], [0.938, 10.253, 13.129], [3.188, 1.056, 11.486], [3.49, 7.952, 6.468], [4.937, 4.904, 16.886], [10.485, 5.122, 12.04], [0.573, 3.247, 10.224], [2.109, 8.934, 16.151], [8.546, 9.016, 5.255], [3.148, 1.873, 14.328], [6.987, 0.029, 8.607], [0.841, 7.789, 7.112], [8.214, 6.169, 5.485], [1.482, 3.083, 5.881], [4.136, 6.938, 10.9], [0.712, 8.441, 15.409], [6.249, 7.796, 6.174], [5.566, 3.624, 7.13], [2.7, 6.556, 10.21], [6.526, 9.078, 10.675], [2.369, 1.626, 9.045], [2.477, 4.132, 6.649], [10.492, 2.224, 7.824], [5.159, 0.191, 17.499], [3.807, 6.446, 13.513], [4.566, 0.09, 9.54], [6.056, 7.496, 12.764], [5.664, 2.043, 7.442], [4.088, 3.887, 6.501], [4.992, 8.235, 8.501], [3.072, 0.51, 9.991], [6.736, 4.058, 6.081], [1.582, 7.503, 10.912], [9.41, 3.754, 5.898], [3.487, 0.26, 21.731], [8.796, 0.461, 19.632], [2.074, 5.517, 22.216], [4.575, 5.068, 18.53], [2.419, 9.043, 19.936], [8.695, 2.018, 23.695], [8.697, 9.014, 23.696], [9.814, 5.23, 19.561], [0.959, 0.268, 21.93], [6.21, 3.769, 21.931], [0.637, 9.018, 23.742], [0.922, 5.573, 18.452], [9.991, 0.267, 23.323], [2.556, 0.221, 17.882], [10.484, 7.579, 19.128], [2.075, 9.017, 22.216], [2.353, 5.44, 20.077], [8.696, 5.519, 23.698], [2.449, 9.74, 13.389], [8.392, 3.76, 19.58], [7.491, 1.949, 20.137], [8.487, 0.462, 13.809], [10.186, 5.538, 16.841], [5.122, 9.292, 19.821], [1.216, 8.89, 18.274], [6.245, 2.055, 17.4], [8.738, 7.262, 21.738], [3.445, 9.015, 23.689], [8.739, 0.263, 21.74], [0.636, 2.018, 23.744], [8.774, 0.03, 15.665], [1.791, 3.65, 18.172], [3.334, 7.096, 15.261], [6.211, 0.27, 21.93], [3.485, 3.764, 21.732], [0.957, 3.767, 21.928], [4.738, 7.267, 23.317], [9.858, 2.316, 19.186], [7.327, 9.018, 22.223], [2.073, 2.018, 22.215], [7.114, 1.413, 15.68], [5.884, 2.018, 23.744], [7.384, 5.513, 20.136], [0.066, 9.41, 14.295], [0.122, 10.436, 19.003], [4.738, 0.266, 23.316], [9.991, 3.767, 23.322], [0.884, 1.698, 18.058], [2.301, 1.883, 20.036], [0.96, 7.266, 21.93], [6.212, 7.269, 21.932], [3.377, 3.647, 19.536], [4.738, 3.767, 23.317], [5.885, 5.517, 23.745], [7.572, 7.471, 18.034], [6.379, 9.115, 18.292], [10.303, 1.104, 16.528], [7.325, 2.018, 22.222], [3.443, 2.015, 23.686], [3.445, 5.518, 23.687], [0.638, 5.516, 23.742], [9.99, 7.266, 23.322], [4.636, 8.145, 17.55], [8.66, 7.066, 19.678], [3.487, 7.263, 21.731], [4.764, 2.141, 19.2], [7.819, 9.062, 20.027], [8.736, 3.766, 21.74], [7.326, 5.518, 22.224], [5.885, 9.02, 23.744], [3.794, 0.358, 19.588], [7.504, 3.489, 17.876], [4.481, 8.784, 15.078], [1.089, 3.565, 15.011], [0.723, 1.316, 13.487], [7.357, 7.586, 11.163], [0.382, 5.191, 15.188], [8.854, 7.266, 12.108], [9.455, 5.996, 14.332], [7.957, 4.803, 12.778], [1.287, 6.957, 14.938], [3.74, 0.574, 13.14], [8.065, 6.674, 16.06], [3.567, 5.434, 16.179], [6.043, 8.905, 14.08], [10.096, 8.559, 16.572], [7.771, 0.15, 17.881], [5.545, 0.098, 13.457], [3.866, 9.678, 16.64], [2.174, 7.076, 17.948], [6.918, 1.37, 13.759], [3.833, 7.202, 19.445]]}, "structure_after_r2SCAN": {"cell_angstrom": [10.5, 10.5, 29.0], "elements": "O O O Si O O Si O O Si Si Si O O Si Si O Si O Si O Si Si Si O O Si O Si O O O Si Si O O Si O O Si O O Si O O O O O O O O O O Si O Si Si O O Si O O O O O O O O Si O O O O Hf Hf O O O O O O O O Hf Hf O O Hf O O O Hf O O O O Hf Hf O O O O Hf O Hf O O O Hf O Hf Hf O O O O O Hf Hf Hf O O O Hf Hf O O Hf O Hf O O O Hf O Hf O O O O Hf O Hf O O O O Ga Ga O O O O Ga Eu O Ga O O O Ga O Ga Eu", "tags": "01101111001111000100001000001101110101111011110100001100111001111000101021211221222121121211111111222211122221221211122112212211122222112112221111111111111111111111", "positions_angstrom": [[9.99, 1.163, 5.452], [6.667, 2.383, 12.584], [1.688, 3.28, 12.62], [6.334, 0.602, 7.242], [10.2, 8.404, 9.429], [7.129, 8.28, 15.463], [1.592, 2.249, 13.86], [2.06, 9.661, 9.727], [8.33, 4.993, 7.945], [7.31, 4.896, 9.209], [1.269, 2.713, 8.782], [5.787, 9.532, 9.353], [0.25, 9.587, 11.674], [2.285, 4.966, 10.766], [10.016, 8.405, 7.833], [2.273, 7.023, 7.062], [2.165, 5.665, 6.164], [9.145, 5.7, 12.636], [5.89, 4.426, 8.528], [10.462, 2.546, 6.242], [2.137, 4.033, 8.234], [7.879, 7.685, 6.019], [4.818, 6.12, 12.275], [8.198, 4.75, 6.328], [9.816, 9.944, 7.332], [5.176, 10.099, 6.69], [4.969, 8.501, 6.912], [7.59, 0.715, 6.224], [6.866, 3.814, 11.893], [7.176, 6.315, 9.905], [8.616, 7.689, 7.457], [5.484, 4.687, 11.941], [1.099, 4.074, 11.365], [0.904, 8.787, 10.433], [2.608, 6.528, 8.587], [7.537, 3.777, 10.406], [9.007, 10.452, 6.007], [4.819, 2.558, 16.501], [5.9, 5.026, 16.133], [0.842, 9.953, 13.118], [3.097, 0.969, 11.457], [3.49, 7.952, 6.468], [4.679, 4.155, 16.734], [10.362, 4.984, 11.884], [0.587, 3.086, 10.201], [1.944, 8.365, 16.124], [8.546, 9.016, 5.255], [3.025, 1.622, 14.264], [6.987, 0.029, 8.607], [0.841, 7.789, 7.112], [8.214, 6.169, 5.485], [1.482, 3.083, 5.881], [4.121, 6.71, 10.934], [0.603, 7.896, 15.27], [6.249, 7.796, 6.174], [5.566, 3.624, 7.13], [2.68, 6.425, 10.208], [6.491, 9.065, 10.707], [2.398, 1.569, 8.958], [2.477, 4.132, 6.649], [10.492, 2.224, 7.824], [5.02, -0.45, 17.352], [3.885, 6.052, 13.589], [4.551, 0.06, 9.547], [6.017, 7.232, 12.722], [5.664, 2.043, 7.442], [4.088, 3.887, 6.501], [4.992, 8.235, 8.501], [3.037, 0.451, 9.943], [6.736, 4.058, 6.081], [1.602, 7.415, 10.909], [9.41, 3.754, 5.898], [3.289, -0.481, 21.588], [8.6, -0.266, 19.509], [1.876, 4.776, 22.073], [4.351, 4.304, 18.395], [2.222, 8.337, 19.81], [8.497, 1.277, 23.553], [8.499, 8.273, 23.554], [9.605, 4.512, 19.399], [0.761, -0.474, 21.788], [6.012, 3.027, 21.788], [0.439, 8.277, 23.6], [0.716, 4.881, 18.306], [9.793, -0.475, 23.18], [2.392, -0.393, 17.801], [10.284, 6.861, 18.992], [1.877, 8.275, 22.074], [2.139, 4.716, 19.956], [8.498, 4.777, 23.555], [2.37, 9.501, 13.333], [8.212, 3.035, 19.467], [7.282, 1.217, 20.003], [8.283, -0.225, 13.725], [9.995, 4.972, 16.716], [4.943, 8.57, 19.559], [1.003, 8.186, 18.159], [6.113, 1.382, 17.293], [8.54, 6.52, 21.596], [3.247, 8.273, 23.546], [8.541, -0.479, 21.597], [0.438, 1.276, 23.601], [8.615, -0.584, 15.591], [1.564, 2.946, 18.084], [3.334, 6.564, 15.374], [6.013, -0.472, 21.788], [3.288, 3.023, 21.59], [0.76, 3.026, 21.785], [4.54, 6.526, 23.175], [9.646, 1.583, 19.12], [7.129, 8.277, 22.081], [1.875, 1.277, 22.073], [7.068, 0.903, 15.597], [5.686, 1.276, 23.601], [7.194, 4.793, 20.018], [0.023, 8.982, 14.23], [-0.072, 9.722, 18.902], [4.54, -0.475, 23.174], [9.793, 3.025, 23.179], [0.694, 1.016, 18.001], [2.086, 1.168, 19.938], [0.762, 6.525, 21.787], [6.014, 6.527, 21.79], [3.154, 2.928, 19.417], [4.54, 3.025, 23.174], [5.687, 4.775, 23.602], [7.377, 6.746, 17.888], [6.22, 8.419, 18.022], [10.133, 0.468, 16.469], [7.127, 1.277, 22.08], [3.246, 1.274, 23.544], [3.247, 4.777, 23.545], [0.44, 4.774, 23.6], [9.793, 6.525, 23.179], [4.422, 7.455, 17.251], [8.454, 6.341, 19.526], [3.29, 6.521, 21.588], [4.538, 1.427, 19.136], [7.613, 8.334, 19.871], [8.538, 3.024, 21.597], [7.128, 4.776, 22.082], [5.687, 8.278, 23.601], [3.619, -0.351, 19.481], [7.325, 2.836, 17.774], [4.268, 8.389, 14.924], [0.877, 3.126, 15.033], [0.577, 1.005, 13.487], [7.299, 7.55, 11.174], [0.318, 4.808, 15.071], [8.793, 7.167, 12.12], [9.491, 5.82, 14.244], [7.878, 4.7, 12.824], [1.315, 6.457, 14.832], [3.631, 0.341, 13.069], [7.811, 6.015, 15.833], [3.327, 4.746, 16.063], [5.869, 8.599, 14.042], [9.954, 7.964, 16.421], [7.606, -0.526, 17.753], [5.416, -0.179, 13.432], [3.636, 9.205, 16.471], [1.979, 6.383, 17.806], [6.896, 0.971, 13.64], [3.689, 6.48, 19.284]]}, "run_times": ["melt and quench of 2 cells with the learned potential PET-MAD, 64 runs (164 atoms): 3,142 to 5,667 s each on 4 vCPUs (AMD EPYC).", "r²SCAN relaxation in VASP, 128 runs (164 atoms): 1,102 to 7,473 s each on 16 vCPUs (AMD EPYC, Intel Xeon).", "HSE06 single point in VASP, 4 runs (164 atoms): 1,458 to 1,995 s each on 16 vCPUs (AMD EPYC, Intel Xeon)."]}